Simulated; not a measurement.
{"formula": "BeO", "space_group": "P6_3mc", "property": "band gap under pressure", "method": {"name": "r²SCAN, from cells of slightly less and more volume with the shape and atoms relaxed, at 0 K", "program": "dft", "known_error": "In our tests of r²SCAN on nine mostly stiff crystals without moments, the gap's dE/d ln V was on average 1.0 eV from the measured one and its dE/dP 7 meV per GPa, though a soft crystal's error per GPa can be many times that."}, "notes": ["The remaining notes are on the crystal's structure and ground state.", "The gap in r²SCAN is typically 20 to 30% too narrow, by our tests."], "structure": {"cell": {"a": 2.69, "c": 4.37}, "sites": [["Be", "2b", "1/3", "2/3", 0], ["O", "2b", "1/3", "2/3", 0.3777]], "relaxed_in": "r²SCAN", "starting_structure": "a measured one from the Crystallography Open Database"}, "values": {"gap_slope_with_pressure_meV_per_GPa": 49.2, "gap_slope_with_log_volume_eV": -11.1, "least_direct_gap_slope_with_log_volume_eV": -11.1, "hydrostatic_bulk_modulus_GPa": 226}, "measured": ["The measured bulk modulus is 224.4 GPa, from the elastic constants (quoted by Toher et al., arXiv:1611.05714, 2016).", "Crystals usually soften as they warm, so a modulus that is measured at room temperature tends to lie below the true one at 0 K.", "Measured: bulk modulus 240 GPa.", "Measured: bulk modulus 224.4 GPa (wurtzite, 298 K, adiabatic, Hill average from single-crystal constants, ultrasonic pulse).", "Measured: bulk modulus 224.4 GPa (ground-state structure, not zinc-blende)."], "ground_state": {"method": "r²SCAN", "program": "dft", "energy_above_hull_meV_per_atom": 0, "band_gap_eV": 8.55, "magnetic_order": "none"}, "notes_on_the_results": {"notes": ["With 2% less and more volume (steps of 0.02 in ln V), and the shape and atoms relaxed, the pressure changes by +4.68 and −4.34 GPa, which is a bulk modulus of 226 GPa. Each 1% of volume changes a by 0.34% and c by 0.33%.", "The r²SCAN gap changes by +224 meV when squeezed and by −220 meV when stretched, so dE/d ln V is −11.09 eV and dE/dP is 49.2 meV per GPa.", "The gap stays direct, so the least direct gap has nearly the same slope."]}, "run_times": {"this_property": ["r²SCAN relaxation in a fixed cell, 5 runs (4 atoms, 1,764 k-points): from 3 s to 6 s (both of those: 1 step) on 4 vCPUs, summing to 22 s.", "r²SCAN single point with band energies, 3 runs (4 atoms, 486 k-points, bands at 88 k-points): 2 s each on 4 vCPUs (AMD EPYC), summing to 6 s.", "Together these used 1.9 vCPU-minutes."]}}